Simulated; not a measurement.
{"material": "amorphous La₀.₉Ca₀.₁O₁.₄₅ on Si", "family": "amorphous insulators on silicon, germanium and other cubic channels", "design": {"channel": "Si", "host": "La", "guest": "Ca", "share": 0.1, "nitrogen": 0}, "what": "one cell of amorphous La₀.₉Ca₀.₁O₁.₄₅", "formula": "Ca4La34O55", "method": "Quenched from the melt with the learned potential PET-MAD, which also gave the vibrations, and relaxed with its cell in r²SCAN (our DFT code). The gap with vibrations is from one snapshot, so its difference from the gap at rest is noisy. A gap is at Γ. It passes over one filled level for every 20 anions, and up to as many empty ones that are spread over fewer than ten atoms. The optical permittivity is from r²SCAN in VASP.", "check_against_measurements": {"summary": "This method failed its check, against internal photoemission from one group on 12 channels and photoemission from seven groups on silicon. Between channels, a change in the insulator's conduction edge over the channel's valence edge was 0.68 eV off (root mean square), where 0.5 was allowed and predicting no change gives 0.70. A change of insulator was 0.69 eV off for electrons, against 0.64, and 0.87 for holes, against 0.92. Without silica, both were about twice as far off as predicting no change. Against internal photoemission, the conduction edges of insulators other than silica lay 0.5 eV too low on silicon, on average, and 0.5 eV too high on germanium. Barriers for holes were 0.7 eV too high on average, and Al₂O₃'s and HfO₂'s on silicon 0.9 to 2.3 eV too high. Nine of the alloy channels weren't compared, SiGe among them. The channel's gap, which the barrier for electrons subtracts, is unchecked, as are the density, the permittivity and the bonds.", "properties": {}}, "caveats": ["By our own rule, a cell is partly crystallised if its cations' strongest Bragg peak is over half a perfect crystal's. Glassy ones have 0.15 to 0.4 of it, and some lie between.", "The hybrid's gaps of these glasses can miss those of real films by about 2 eV either way. Silica's is 9.9 eV against a measured 8.9 (Afanas'ev and Stesmans, 2000)."], "quench_ps": 13.8, "partly_crystallised": false, "density_g_cm3": 5.63, "optical_permittivity_zz": 4.02, "gap_ev": {"r2scan": 3.311, "hse06": 4.29, "dielectric_dependent_pbe0": 5.016, "dielectric_dependent_pbe0_with_vibrations": 4.571}, "cations": {"Ca": {"anions_around": 5.25, "median_bond_angstrom": 2.334}, "La": {"anions_around": 6.029, "median_bond_angstrom": 2.45}}, "largest_force_left_ev_angstrom": 0.109, "structure_from_learned_potential": {"lattice_angstrom": [[11.902, 0.0, 0.0], [0.0, 11.902, 0.0], [0.0, 0.0, 11.902]], "sites_fractional": [["La", 0.4966, 0.58, 0.2697], ["La", 0.694, 0.2573, 0.9418], ["La", 0.4377, 0.6838, 0.9502], ["La", 0.7697, 0.3303, 0.2257], ["O", 0.581, 0.6782, 0.1203], ["La", 0.0071, 0.362, 0.4713], ["La", 0.8641, 0.503, 0.7413], ["La", 0.1826, 0.1203, 0.1699], ["O", 0.6093, 0.4222, 0.3161], ["Ca", 0.5519, 0.1145, 0.7338], ["O", 0.8674, 0.7115, 0.3591], ["O", 0.8172, 0.3654, 0.6017], ["La", 0.4635, 0.2794, 0.2617], ["La", 0.1309, 0.0777, 0.4849], ["O", 0.5325, 0.2924, 0.6771], ["O", 0.6513, 0.9518, 0.0428], ["O", 0.1133, 0.6825, 0.3121], ["La", 0.8644, 0.1855, 0.6986], ["O", 0.953, 0.1683, 0.5092], ["La", 0.2503, 0.786, 0.4423], ["La", 0.7175, 0.7862, 0.2363], ["O", 0.0563, 0.0462, 0.3025], ["Ca", 0.41, 0.6157, 0.5729], ["O", 0.7705, 0.6941, 0.8852], ["O", 0.2607, 0.027, 0.025], ["La", 0.3442, 0.2849, 0.6034], ["La", 0.0141, 0.911, 0.7124], ["O", 0.6028, 0.2587, 0.1265], ["La", 0.9533, 0.5673, 0.2382], ["La", 0.6503, 0.8162, 0.5604], ["O", 0.3383, 0.2191, 0.1267], ["Ca", 0.2247, 0.5197, 0.2904], ["O", 0.3493, 0.6186, 0.3913], ["La", 0.8228, 0.0349, 0.4467], ["O", 0.7844, 0.6479, 0.609], ["O", 0.2479, 0.6718, 0.9192], ["La", 0.372, 0.3539, 0.9928], ["La", 0.7099, 0.5653, 0.0111], ["O", 0.893, 0.3075, 0.8457], ["La", 0.4638, 0.0129, 0.4234], ["O", 0.4995, 0.4981, 0.9487], ["O", 0.8576, 0.4474, 0.3598], ["O", 0.0625, 0.1549, 0.0231], ["O", 0.2499, 0.7188, 0.626], ["O", 0.2037, 0.3215, 0.9014], ["O", 0.1862, 0.2645, 0.4865], ["O", 0.4179, 0.8774, 0.9223], ["O", 0.0684, 0.8768, 0.4992], ["O", 0.3349, 0.4681, 0.6811], ["O", 0.3714, 0.4501, 0.187], ["La", 0.1741, 0.5839, 0.7534], ["La", 0.2015, 0.1225, 0.8417], ["O", 0.0063, 0.5289, 0.8847], ["O", 0.5638, 0.4985, 0.5556], ["La", 0.0142, 0.8576, 0.2716], ["O", 0.7065, 0.4452, 0.8512], ["O", 0.0235, 0.52, 0.5957], ["O", 0.0118, 0.7183, 0.7436], ["La", 0.4522, 0.0451, 0.0308], ["O", 0.8988, 0.9079, 0.8788], ["O", 0.4755, 0.6796, 0.7574], ["O", 0.485, 0.0657, 0.236], ["La", 0.5396, 0.4766, 0.7493], ["O", 0.46, 0.2151, 0.4518], ["O", 0.8475, 0.6884, 0.1153], ["O", 0.2785, 0.9779, 0.3861], ["O", 0.1884, 0.9248, 0.8032], ["O", 0.705, 0.1239, 0.5851], ["O", 0.0497, 0.8675, 0.0785], ["O", 0.8338, 0.8919, 0.5887], ["O", 0.8132, 0.1808, 0.0873], ["O", 0.6538, 0.9344, 0.3885], ["La", 0.0136, 0.3548, 0.9776], ["La", 0.9558, 0.7212, 0.9434], ["O", 0.3453, 0.1003, 0.69], ["O", 0.8543, 0.4457, 0.0915], ["O", 0.0497, 0.1053, 0.7238], ["La", 0.6427, 0.2889, 0.5134], ["O", 0.4398, 0.8375, 0.5272], ["La", 0.6997, 0.8934, 0.8627], ["La", 0.9606, 0.7052, 0.5399], ["La", 0.3742, 0.8667, 0.7205], ["Ca", 0.2151, 0.8554, 0.9729], ["O", 0.6213, 0.6908, 0.3807], ["O", 0.7263, 0.1857, 0.3519], ["O", 0.0735, 0.4169, 0.2829], ["O", 0.7261, 0.1022, 0.835], ["La", 0.9203, 0.0258, 0.0364], ["O", 0.5754, 0.9209, 0.7137], ["O", 0.8427, 0.9471, 0.2246], ["La", 0.6776, 0.0665, 0.1994], ["La", 0.7222, 0.546, 0.4592], ["O", 0.4889, 0.1959, 0.9137]]}, "structure_after_r2scan": {"lattice_angstrom": [[11.761, 0.349, 0.018], [0.349, 12.092, -0.356], [0.018, -0.356, 11.973]], "sites_fractional": [["La", 0.4984, 0.567, 0.2745], ["La", 0.6707, 0.273, 0.9769], ["La", 0.4275, 0.6806, 0.963], ["La", 0.7881, 0.3098, 0.2432], ["O", 0.581, 0.6751, 0.1329], ["La", 0.0082, 0.3588, 0.5152], ["La", 0.8675, 0.5296, 0.7393], ["La", 0.1466, 0.1861, 0.146], ["O", 0.6213, 0.4125, 0.3268], ["Ca", 0.589, 0.1164, 0.7501], ["O", 0.8471, 0.662, 0.3613], ["O", 0.8093, 0.3795, 0.5864], ["La", 0.4626, 0.2654, 0.2779], ["La", 0.1483, 0.0797, 0.4674], ["O", 0.52, 0.2821, 0.6867], ["O", 0.6453, 0.9664, 0.0296], ["O", 0.0965, 0.6658, 0.3334], ["La", 0.8645, 0.2221, 0.715], ["O", 0.9706, 0.1561, 0.5365], ["La", 0.2482, 0.7737, 0.4444], ["La", 0.7205, 0.7678, 0.2624], ["O", 0.0716, 0.0712, 0.2806], ["Ca", 0.4203, 0.6058, 0.5724], ["O", 0.7663, 0.6729, 0.8818], ["O", 0.2403, 0.0625, 0.0032], ["La", 0.333, 0.3005, 0.5958], ["La", 0.0089, 0.9089, 0.6987], ["O", 0.6001, 0.2393, 0.1496], ["La", 0.9649, 0.5531, 0.226], ["La", 0.654, 0.8082, 0.5641], ["O", 0.3377, 0.2158, 0.1397], ["Ca", 0.2219, 0.4722, 0.3164], ["O", 0.3463, 0.5968, 0.3976], ["La", 0.8313, 0.0285, 0.4635], ["O", 0.7845, 0.6505, 0.6029], ["O", 0.2429, 0.6942, 0.9153], ["La", 0.3667, 0.3556, 0.0133], ["La", 0.7152, 0.5597, 0.0153], ["O", 0.9932, 0.3524, 0.754], ["La", 0.4624, 0.9962, 0.4183], ["O", 0.5073, 0.485, 0.9618], ["O", 0.9079, 0.4236, 0.3579], ["O", 0.0338, 0.1964, 0.9899], ["O", 0.2535, 0.7172, 0.6274], ["O", 0.2149, 0.3283, 0.9061], ["O", 0.1982, 0.3216, 0.4373], ["O", 0.4161, 0.871, 0.94], ["O", 0.0702, 0.8967, 0.4875], ["O", 0.3396, 0.4794, 0.6857], ["O", 0.3772, 0.436, 0.2053], ["La", 0.1708, 0.5952, 0.7495], ["La", 0.1728, 0.1409, 0.829], ["O", 0.0077, 0.5584, 0.8894], ["O", 0.5713, 0.4811, 0.5693], ["La", 0.0359, 0.8903, 0.2445], ["O", 0.734, 0.4201, 0.849], ["O", 0.0254, 0.5371, 0.5925], ["O", 0.0139, 0.7307, 0.7426], ["La", 0.4398, 0.0536, 0.0412], ["O", 0.8575, 0.8915, 0.8623], ["O", 0.4885, 0.6779, 0.7775], ["O", 0.4938, 0.0523, 0.2398], ["La", 0.5437, 0.4633, 0.759], ["O", 0.456, 0.1956, 0.461], ["O", 0.8556, 0.6784, 0.117], ["O", 0.2812, 0.9449, 0.3751], ["O", 0.1967, 0.9397, 0.7826], ["O", 0.7176, 0.1294, 0.6043], ["O", 0.0384, 0.8913, 0.0529], ["O", 0.8413, 0.8731, 0.5705], ["O", 0.8106, 0.1637, 0.105], ["O", 0.6517, 0.919, 0.4044], ["La", 0.0281, 0.3869, 0.9619], ["La", 0.95, 0.7391, 0.9446], ["O", 0.2424, 0.147, 0.6364], ["O", 0.8302, 0.429, 0.1], ["O", 0.9895, 0.0821, 0.7877], ["La", 0.6342, 0.2799, 0.5207], ["O", 0.4368, 0.8312, 0.5366], ["La", 0.6663, 0.8515, 0.8754], ["La", 0.9636, 0.7047, 0.5128], ["La", 0.3758, 0.8486, 0.7268], ["Ca", 0.2105, 0.8853, 0.9577], ["O", 0.6121, 0.6742, 0.3982], ["O", 0.7297, 0.1722, 0.3622], ["O", 0.1063, 0.4052, 0.1558], ["O", 0.7505, 0.1463, 0.8564], ["La", 0.903, 0.053, 0.9664], ["O", 0.5709, 0.927, 0.7252], ["O", 0.8497, 0.9239, 0.2689], ["La", 0.6909, 0.0487, 0.2016], ["La", 0.7353, 0.526, 0.4612], ["O", 0.4917, 0.1972, 0.9265]]}, "run_times": ["r²SCAN and HSE06 on the channel's crystal in our DFT code (8 atoms): 26 s on 16 vCPUs (Intel Xeon).", "melt, quench and vibrations of the glass with PET-MAD, 6 runs (93 atoms): 1,670 to 1,795 s each on 4 vCPUs (AMD EPYC).", "r²SCAN relaxation of the glass in our DFT code, 6 runs (93 atoms): 299 to 1,258 s each on 16 vCPUs (AMD EPYC, Intel Xeon).", "levels of the glass in our DFT code, once with HSE06 and twice with dielectric-dependent PBE0, 6 runs (93 atoms): 325 to 815 s each on 16 vCPUs (AMD EPYC, Intel Xeon).", "melt and quench of the insulator on the channel with PET-MAD, 10 runs (202 atoms): 505 to 1,480 s each on 16 vCPUs (AMD EPYC, Intel Xeon).", "r²SCAN relaxation of the stack in our DFT code, 10 runs (202 atoms): 169 to 538 s each on 16 vCPUs (AMD EPYC, Intel Xeon)."]}